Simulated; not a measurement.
{"formula": "KH2AsO4", "space_group": "I-42d", "property": "Bader charges", "method": {"name": "r²SCAN, with Bader's analysis of the density", "program": "our DFT code", "known_error": "In our tests on over 100 crystals, our DFT code's and VASP's mean charges of an element differed by 0.01 e in the median, and by about 0.3 e at most, in perchlorates, where our DFT code's match a calculation with all the electrons."}, "notes": ["A Bader charge is not an oxidation state: in a salt it's usually smaller, and in an alloy it also counts how the atoms share the space.", "Our own script averages the atoms' charges, and gives any maximum of the density on a bond between two like atoms of a non-metal or metalloid to those atoms.", "The remaining notes are on the crystal's structure and ground state.", "The gap in r²SCAN is typically 20 to 30% too narrow, by our tests."], "caution": "The crystal's structure or ground state is in some doubt; see the notes after the results.", "structure": {"cell": {"a": 7.585, "c": 7.111}, "sites": [["K", "4a", 0, 0, 0], ["H", "8d", 0.3442, 0.25, 0.125], ["As", "4b", 0, 0, 0.5], ["O", "16e", 0.0915, 0.6585, 0.8865]], "relaxed_in": "r²SCAN", "starting_structure": "a calculated one from the Materials Project"}, "values": {"mean_charges_e": {"K": 0.89, "H": 0.65, "As": 2.82, "O": -1.25}, "mean_basin_volumes_Å3": {"K": 20.1, "H": 1.2, "As": 8.0, "O": 17.9}}, "ground_state": {"method": "r²SCAN", "program": "our DFT code", "energy_above_hull_meV_per_atom": 11, "magnetic_order": "none"}, "notes_on_the_results": {"notes": ["The remaining notes are on the crystal's structure and ground state.", "The crystal lies 11 meV per atom above another structure of this formula, one from the Materials Project in space group Fdd2."]}, "run_times": {"this_property": ["Our DFT code, r²SCAN single point with Bader charges (16 atoms, 192 k-points): 25 s on 4 vCPUs (Intel Xeon)."]}}